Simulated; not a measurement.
{"formula": "Cs2MnP2Se6", "space_group": "P2_1/c", "property": "band gap", "method": {"name": "HSE06, without phonons or spin–orbit coupling", "program": "dft", "known_error": "In our tests on eight chalcogenides of divalent manganese, HSE06 missed the measured gap by 0.3 eV on average, and was about 1 eV too narrow in the one oxide."}, "notes": ["Whether the gap is direct is judged in the zone of the magnetic cell, which is twice as large as the crystal's primitive cell and folds its bands.", "Excitations within a partly filled d shell can absorb light far below this gap.", "The remaining notes are on the crystal's structure and ground state.", "r²SCAN+rVV10 can choose the wrong magnetic order, or give one to a crystal that really has none."], "structure": {"cell": {"a": 6.405, "b": 12.955, "c": 9.927, "beta": 127.21}, "sites": [["Cs", "4e", 0.2776, 0.1707, 0.5237], ["Mn", "2a", 0, 0, 0], ["P", "4e", 0.3359, 0.5396, 0.3806], ["Se", "4e", 0.0197, 0.0742, 0.752], ["Se", "4e", 0.2259, 0.6692, 0.4668], ["Se", "4e", 0.4941, 0.08, 0.2465]], "relaxed_in": "r²SCAN+rVV10", "starting_structure": "a calculated one from the Materials Project"}, "values": {"band_gap_eV": 2.69, "gap_type": "direct", "least_direct_gap_eV": 2.69}, "measured": ["Measured: band gap 2.19 eV (powder, 295 K, diffuse reflectance)."], "ground_state": {"method": "r²SCAN+rVV10", "program": "dft", "energy_above_hull_meV_per_atom": 0, "band_gap_eV": 1.82, "magnetic_order": "antiferromagnetic"}, "run_times": {"this_property": ["HSE06 single point with band energies (44 atoms, 4 k-points, bands at 3 k-points, spin-polarised): 84 s on 32 vCPUs (AMD EPYC)."]}}